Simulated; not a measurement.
{"layers_of": "RuCp", "formula": "RuC5H5", "series": "Only the coverage changes.", "abbreviations": {"Cp": "cyclopentadienyl, C5H5"}, "face": "Ru(0001)", "about": "Part of a network of reactions for the thermal atomic layer deposition of Ru on itself. The slab was cut from the crystal at rev-vdW-DF2's lattice (a = 2.711, c = 4.276 Å), and is 6.4 Å thick, with its lowest 50% of atoms held. In rev-vdW-DF2's tests of this slab with Cl, CO and an adatom, a finer k-mesh than the energies' moved an energy of adsorption by up to 0.01 eV (0.5%), a wider cell (where the site was the same) by 0.01 eV (0.6%), and more held layers by 0.07 eV (3.3%), where the percentages are of those energies' mean size.", "method": "Plane-wave PAW DFT in our DFT code. rev-vdW-DF2 made the structures and vibrations, from starts that learned potentials proposed, and r²SCAN+rVV10, optB88-vdW and RPBE are single points on those structures. optB88-vdW is close kin to rev-vdW-DF2, so their agreement shows little. RPBE has no dispersion, so it binds large fragments too weakly, to the slab and to each other. A star marks what is adsorbed. Energies are electronic, with no zero-point energy unless they say so. PET-MAD ran with D3 dispersion. The slab is Ru100, with its lowest 50 atoms held, in a cell of 1.59 nm² by 27.5 Å, with a dipole correction. Its k-mesh is 2×2 shifted for structures and 3×3 shifted for energies, which are extrapolated from a Gaussian smearing of 0.2 eV. Each energy had a search for lower electronic states. rev-vdW-DF2's also tested for a magnet, and the other methods have spin only where it found one. Each layer is the lowest that was found with every copy whole and touching the slab, and with no atom of the slab over about 1.8 Å from its site. It has to repeat with the cell, so an order that doesn't fit is missed. Copies may not come within bonding distance, of about 1.25 single bonds, except by metal, Si or B atoms, or as bare P. Nothing here tests a layer against breaking up, or against a compound of the film. The cell holds only a few copies, and some counts can't pack evenly in it. So where the binding jumps, and by how much, depends on the cell as well as on the ligand. ", "known_errors": ["Against 9 binding energies of H, O and small molecules on Ru, Rh and Ir, derived from measurements, the mean absolute error was 0.33 eV (29% of the mean size) in rev-vdW-DF2, 0.49 (43%) in r²SCAN+rVV10, 0.33 (29%) in optB88-vdW and 0.29 (25%) in RPBE. In rev-vdW-DF2, all of them were too strong. RPBE's error is mostly that of NH₃ and two alkanes, which it binds too weakly or not at all. In rev-vdW-DF2, 7 differences between them of over 0.2 eV (0.61 on average) were 25% off, and 100% had the right sign. So rev-vdW-DF2 missed our pass mark (0.2 eV and 25%, with differences under 50% off and 85% right in sign). Trends between faces are barely tested. No measured case had a halogen, a precursor or a large ligand, or was on Mo or a compound.", "Against the 7 densest layers seen in vacuum on Ru and Rh, the mean absolute error was 0.10 of a layer (17% of the mean size) in rev-vdW-DF2, 0.14 (23%) in r²SCAN+rVV10, 0.10 (17%) in optB88-vdW and 0.08 (14%) in RPBE. Ours end where one more molecule binds by under 30 kT, partly at assumed temperatures, and Cl's and Br's were 56% and 31% too dense in rev-vdW-DF2, though slow sticking may limit the measured ones. Against 2 measured falls of binding with coverage on Ru, the mean absolute error was 0.18 eV (41% of the mean size) in rev-vdW-DF2, 0.15 (34%) in r²SCAN+rVV10, 0.18 (40%) in optB88-vdW and 0.07 (16%) in RPBE. So rev-vdW-DF2 met our pass mark (20% in the layers, and 0.2 eV and 50% in the falls). No measured case was of a large ligand, or on Mo or a compound.", "For 42 random fragments and faces, a search twice as long from another seed differed by 0.010 eV a copy on average over 216 counts (4% of their mean change with coverage), and 0.24 at worst, where no atom of the slab had moved by over 0.8 Å. Where one had, it was 0.037 eV a copy on average over 69 counts (11% of their mean change with coverage), and 0.23 at worst.", "In 54 random cases with no spin in the narrower cells, VASP's r²SCAN+rVV10 gave the changes in a copy's mean energy with coverage within 0.011 eV of this program's on average (2.4% of their mean size), and 0.05 eV at worst."], "search": "At each count the learned potential PET-MAD began 80 to 128 relaxations, of ordered and random arrangements and of changes to the lowest. Another learned potential also ranked the lowest, with short anneals. DFT relaxed up to 4 of each count, and a lower one may exist.", "reaction": "Ru(solid) + 5 CH4(g) → Ru(Cp)* + 7.5 H2(g)", "how_to_read": "A further copy's energy is the mean for those added since the row before. Structures have z from the clean slab's highest atom, and leave out H. Distances between copies leave out H.", "clean_face_in_rev-vdW-DF2": {"sides_Å": [[13.55, 0.0], [-6.78, 11.74]], "repeats_of_its_smallest_cell": 25, "work_function_eV": 5.29, "highest_atoms_Å": "Ru 0.00 1.57 -2.07; Ru -1.36 3.91 -2.07; Ru -2.71 6.26 -2.07; Ru -4.07 8.61 -2.07; Ru -5.42 10.96 -2.07; Ru 2.71 1.57 -2.07; Ru 1.35 3.91 -2.07; Ru 0.00 6.26 -2.07; Ru -1.36 8.61 -2.07; Ru -2.71 10.96 -2.07; Ru 5.42 1.57 -2.07; Ru 4.06 3.91 -2.07; Ru 2.71 6.26 -2.07; Ru 1.35 8.61 -2.07; Ru 0.00 10.96 -2.07; Ru 8.13 1.57 -2.07; Ru 6.78 3.91 -2.07; Ru 5.42 6.26 -2.07; Ru 4.06 8.61 -2.07; Ru 2.71 10.96 -2.07; Ru 10.84 1.57 -2.07; Ru 9.49 3.91 -2.07; Ru 8.13 6.26 -2.07; Ru 6.77 8.61 -2.07; Ru 5.42 10.96 -2.07; Ru 1.35 0.78 0.00; Ru 0.00 3.13 0.00; Ru -1.36 5.48 0.00; Ru -2.71 7.83 0.00; Ru -4.07 10.17 0.00; Ru 4.06 0.78 0.00; Ru 2.71 3.13 0.00; Ru 1.35 5.48 0.00; Ru 0.00 7.83 0.00; Ru -1.36 10.17 0.00; Ru 6.78 0.78 0.00; Ru 5.42 3.13 0.00; Ru 4.06 5.48 0.00; Ru 2.71 7.83 0.00; Ru 1.35 10.17 0.00; Ru 9.49 0.78 0.00; Ru 8.13 3.13 0.00; Ru 6.78 5.48 0.00; Ru 5.42 7.83 0.00; Ru 4.06 10.17 0.00; Ru 12.20 0.78 0.00; Ru 10.84 3.13 0.00; Ru 9.49 5.48 0.00; Ru 8.13 7.83 0.00; Ru 6.78 10.17 0.00"}, "layers": [{"copies": 1, "per_nm²": 0.6, "each_further_copy_eV": {"rev-vdW-DF2": 4.94, "r²SCAN+rVV10": 5.45, "optB88-vdW": 4.88, "RPBE": 6.16, "range": "1.28 eV, 24% of their mean size (0.57 eV without RPBE)", "signs": "agree"}, "in_rev-vdW-DF2": {"copies_by_their_bonds": {"Ru to 3 Ru": 1}, "bonds_to_the_slab_Å": {"Ru–Ru": "2.44 to 2.45"}, "mean_bader_charge_e": 0.14, "work_function_eV": 4.71, "largest_move_of_a_slab_atom_Å": 0.16, "structure_Å": "Ru 1.37 8.61 1.79; C 0.51 9.48 3.71; C 1.92 9.68 3.72; C 2.55 8.39 3.72; C 1.52 7.40 3.72; C 0.25 8.08 3.70"}}, {"copies": 2, "per_nm²": 1.3, "each_further_copy_eV": {"rev-vdW-DF2": 5.04, "r²SCAN+rVV10": 5.55, "optB88-vdW": 4.95, "RPBE": 6.27, "range": "1.32 eV, 24% of their mean size (0.60 eV without RPBE)", "signs": "agree"}, "mean_of_all_copies_eV": {"rev-vdW-DF2": 4.99, "r²SCAN+rVV10": 5.5, "optB88-vdW": 4.92, "RPBE": 6.22}, "in_rev-vdW-DF2": {"copies_by_their_bonds": {"Ru to 3 Ru": 2}, "bonds_to_the_slab_Å": {"Ru–Ru": "2.44 to 2.45"}, "to_the_nearest_other_copy_Å": "4.90", "mean_bader_charge_e": 0.08, "work_function_eV": 4.37, "largest_move_of_a_slab_atom_Å": 0.16, "structure_Å": "Ru 2.72 1.56 1.79; C 1.66 2.23 3.71; C 1.73 0.80 3.70; C 3.11 0.42 3.73; C 3.90 1.62 3.74; C 3.00 2.74 3.72; Ru 4.08 8.61 1.79; C 3.09 9.38 3.71; C 4.47 9.75 3.72; C 5.25 8.55 3.75; C 4.35 7.44 3.74; C 3.01 7.95 3.70"}}, {"copies": 3, "per_nm²": 1.9, "each_further_copy_eV": {"rev-vdW-DF2": 4.89, "r²SCAN+rVV10": 5.5, "optB88-vdW": 4.87, "RPBE": 6.93, "range": "2.06 eV, 37% of their mean size (0.63 eV without RPBE)", "signs": "agree"}, "mean_of_all_copies_eV": {"rev-vdW-DF2": 4.96, "r²SCAN+rVV10": 5.5, "optB88-vdW": 4.9, "RPBE": 6.46}, "in_rev-vdW-DF2": {"copies_by_their_bonds": {"Ru to 3 Ru": 3}, "bonds_to_the_slab_Å": {"Ru–Ru": "2.57 to 2.69"}, "to_the_nearest_other_copy_Å": "2.66", "contacts_of_bonding_length_between_copies": {"Ru–Ru": 3}, "mean_bader_charge_e": 0.05, "work_function_eV": 4.06, "largest_move_of_a_slab_atom_Å": 0.13, "structure_Å": "Ru 5.36 1.54 2.17; C 7.41 0.70 2.90; C 6.43 -0.32 3.17; C 5.49 0.21 4.09; C 5.86 1.56 4.38; C 7.06 1.86 3.65; Ru 2.70 1.63 2.16; C 0.55 1.62 3.16; C 1.47 2.19 4.07; C 2.46 1.20 4.37; C 2.13 0.01 3.66; C 0.95 0.27 2.91; Ru 4.11 3.89 2.16; C 2.98 5.20 3.64; C 3.81 6.09 2.90; C 5.18 5.75 3.17; C 5.19 4.67 4.08; C 3.83 4.32 4.37"}}, {"copies": 4, "per_nm²": 2.5, "each_further_copy_eV": {"rev-vdW-DF2": 5.04, "r²SCAN+rVV10": 5.56, "optB88-vdW": 4.91, "RPBE": 6.38, "range": "1.47 eV, 27% of their mean size (0.65 eV without RPBE)", "signs": "agree"}, "mean_of_all_copies_eV": {"rev-vdW-DF2": 4.98, "r²SCAN+rVV10": 5.52, "optB88-vdW": 4.9, "RPBE": 6.44}, "in_rev-vdW-DF2": {"copies_by_their_bonds": {"Ru to 3 Ru": 4}, "bonds_to_the_slab_Å": {"Ru–Ru": "2.44 to 2.68"}, "to_the_nearest_other_copy_Å": "2.66 to 4.47", "contacts_of_bonding_length_between_copies": {"Ru–Ru": 3}, "mean_bader_charge_e": 0.02, "work_function_eV": 3.96, "largest_move_of_a_slab_atom_Å": 0.16, "structure_Å": "Ru 5.36 1.52 2.17; C 7.40 0.64 2.90; C 6.41 -0.37 3.15; C 5.47 0.16 4.07; C 5.86 1.50 4.38; C 7.06 1.80 3.66; Ru 2.71 1.64 2.17; C 0.55 1.68 3.16; C 1.49 2.22 4.08; C 2.45 1.21 4.38; C 2.10 0.02 3.66; C 0.92 0.32 2.91; Ru -2.71 6.27 1.80; C -2.58 5.05 3.74; C -3.87 5.67 3.68; C -3.67 7.09 3.71; C -2.27 7.34 3.77; C -1.59 6.08 3.79; Ru 4.14 3.88 2.17; C 3.05 5.21 3.66; C 3.89 6.08 2.91; C 5.25 5.72 3.17; C 5.25 4.64 4.08; C 3.90 4.31 4.38"}}, {"copies": 5, "per_nm²": 3.1, "each_further_copy_eV": {"rev-vdW-DF2": 5.66, "r²SCAN+rVV10": 6.16, "optB88-vdW": 5.61, "RPBE": 7.8, "range": "2.19 eV, 35% of their mean size (0.55 eV without RPBE)", "signs": "agree"}, "mean_of_all_copies_eV": {"rev-vdW-DF2": 5.11, "r²SCAN+rVV10": 5.65, "optB88-vdW": 5.05, "RPBE": 6.71}, "in_rev-vdW-DF2": {"copies_by_their_bonds": {"Ru to 3 Ru": 3, "Ru to 4 Ru": 1, "H to 1 Ru; Ru to 3 Ru": 1}, "bonds_to_the_slab_Å": {"H–Ru": "2.01", "Ru–Ru": "2.40 to 3.04"}, "to_the_nearest_other_copy_Å": "2.68 to 3.36", "contacts_of_bonding_length_between_copies": {"Ru–Ru": 3}, "mean_bader_charge_e": 0.0, "work_function_eV": 3.79, "largest_move_of_a_slab_atom_Å": 0.16, "structure_Å": "Ru 7.51 4.31 1.95; C 6.71 4.65 4.06; C 7.82 5.52 3.84; C 8.98 4.71 3.61; C 8.59 3.34 3.75; C 7.20 3.30 4.00; Ru 2.74 6.41 1.85; C 3.64 7.25 3.80; C 3.05 5.99 4.09; C 1.65 6.09 3.84; C 1.37 7.42 3.42; C 2.60 8.13 3.37; Ru 7.91 10.79 2.10; C 6.69 8.97 2.88; C 6.78 9.95 3.91; C 8.16 10.13 4.23; C 8.94 9.29 3.37; C 8.01 8.55 2.54; Ru -4.06 12.95 2.16; C -2.01 12.93 3.17; C -2.93 12.20 3.98; C -3.97 13.10 4.38; C -3.70 14.38 3.80; C -2.48 14.28 3.07; Ru -0.03 1.57 2.13; C -0.93 3.41 3.19; C -0.16 2.68 4.15; C -0.72 1.38 4.28; C -1.83 1.27 3.39; C -1.98 2.55 2.74"}}, {"copies": 6, "per_nm²": 3.8, "each_further_copy_eV": {"rev-vdW-DF2": 5.41, "r²SCAN+rVV10": 5.97, "optB88-vdW": 5.28, "RPBE": 7.74, "range": "2.46 eV, 40% of their mean size (0.69 eV without RPBE)", "signs": "agree"}, "mean_of_all_copies_eV": {"rev-vdW-DF2": 5.16, "r²SCAN+rVV10": 5.7, "optB88-vdW": 5.08, "RPBE": 6.88}, "in_rev-vdW-DF2": {"copies_by_their_bonds": {"Ru to 3 Ru": 6}, "bonds_to_the_slab_Å": {"Ru–Ru": "2.55 to 2.71"}, "to_the_nearest_other_copy_Å": "2.67 to 2.68", "contacts_of_bonding_length_between_copies": {"Ru–Ru": 6}, "mean_bader_charge_e": -0.02, "work_function_eV": 3.66, "largest_move_of_a_slab_atom_Å": 0.16, "structure_Å": "Ru 10.72 4.72 2.22; C 10.99 2.60 3.24; C 9.62 2.81 2.90; C 9.15 3.94 3.61; C 10.23 4.43 4.41; C 11.36 3.59 4.19; Ru -1.46 13.19 2.19; C 0.28 11.87 2.96; C -0.95 11.12 3.03; C -1.80 11.76 3.97; C -1.12 12.91 4.46; C 0.16 12.97 3.85; Ru -3.98 7.14 2.22; C -3.99 7.71 4.42; C -5.28 7.15 4.18; C -5.94 7.97 3.23; C -5.08 9.05 2.89; C -3.86 8.89 3.61; Ru 2.66 1.71 2.19; C 0.62 2.30 3.03; C 1.60 2.72 3.97; C 2.26 1.56 4.46; C 1.67 0.42 3.85; C 0.65 0.87 2.97; Ru -1.31 6.92 2.22; C 0.39 8.21 3.23; C 0.90 6.92 2.89; C 0.15 5.95 3.61; C -0.81 6.65 4.41; C -0.65 8.05 4.18; Ru 4.22 3.88 2.19; C 4.50 6.04 2.97; C 5.75 5.36 3.03; C 5.62 4.30 3.97; C 4.29 4.31 4.46; C 3.60 5.39 3.86"}}, {"copies": 7, "per_nm²": 4.4, "each_further_copy_eV": {"rev-vdW-DF2": 5.78, "r²SCAN+rVV10": 6.34, "optB88-vdW": 5.7, "RPBE": 7.97, "range": "2.27 eV, 35% of their mean size (0.64 eV without RPBE)", "signs": "agree"}, "mean_of_all_copies_eV": {"rev-vdW-DF2": 5.25, "r²SCAN+rVV10": 5.79, "optB88-vdW": 5.17, "RPBE": 7.04}, "in_rev-vdW-DF2": {"copies_by_their_bonds": {"Ru to 3 Ru": 7}, "bonds_to_the_slab_Å": {"Ru–Ru": "2.32 to 2.83"}, "to_the_nearest_other_copy_Å": "2.64 to 3.10", "contacts_of_bonding_length_between_copies": {"Ru–Ru": 6}, "mean_bader_charge_e": -0.04, "work_function_eV": 3.6, "largest_move_of_a_slab_atom_Å": 0.16, "structure_Å": "Ru 10.68 4.62 2.23; C 10.21 2.48 2.90; C 9.01 3.27 2.96; C 9.21 4.28 3.95; C 10.53 4.13 4.48; C 11.14 3.01 3.84; Ru -1.48 13.00 2.16; C 0.21 11.61 2.86; C -1.03 10.89 2.90; C -1.87 11.53 3.86; C -1.14 12.62 4.41; C 0.14 12.67 3.81; Ru -3.89 7.08 2.24; C -4.17 7.41 4.50; C -5.45 7.38 3.87; C -5.51 8.47 2.95; C -4.26 9.17 3.02; C -3.45 8.52 3.98; Ru 4.34 9.14 1.97; C 4.18 10.72 3.58; C 5.35 9.95 3.84; C 4.95 8.62 4.18; C 3.54 8.56 4.09; C 3.05 9.85 3.72; Ru 2.64 1.64 2.18; C 0.58 0.92 2.91; C 0.62 2.35 2.98; C 1.61 2.70 3.94; C 2.20 1.51 4.43; C 1.56 0.40 3.81; Ru -1.25 6.78 2.24; C 0.79 7.50 2.95; C 0.78 6.07 2.95; C -0.19 5.64 3.90; C -0.78 6.80 4.49; C -0.17 7.95 3.92; Ru 4.29 3.71 2.20; C 4.63 5.80 2.95; C 5.89 5.11 3.00; C 5.77 4.06 3.95; C 4.45 4.09 4.48; C 3.75 5.17 3.88"}}, {"copies": 8, "per_nm²": 5.0, "each_further_copy_eV": {"rev-vdW-DF2": 9.71, "r²SCAN+rVV10": 10.33, "optB88-vdW": 9.53, "RPBE": 11.82, "range": "2.29 eV, 22% of their mean size (0.80 eV without RPBE)", "signs": "agree"}, "mean_of_all_copies_eV": {"rev-vdW-DF2": 5.81, "r²SCAN+rVV10": 6.36, "optB88-vdW": 5.72, "RPBE": 7.64}, "in_rev-vdW-DF2": {"copies_by_their_bonds": {"Ru to 3 Ru": 6, "H to 1 Ru; Ru to 3 Ru": 1, "C to 1 Ru; H to 1 Ru; Ru to 3 Ru": 1}, "bonds_to_the_slab_Å": {"C–Ru": "2.44", "H–Ru": "1.99 to 2.01", "Ru–Ru": "2.39 to 3.12"}, "to_the_nearest_other_copy_Å": "2.53 to 3.12", "contacts_of_bonding_length_between_copies": {"Ru–Ru": 5}, "mean_bader_charge_e": -0.04, "work_function_eV": 4.0, "largest_move_of_a_slab_atom_Å": 0.15, "structure_Å": "Ru 10.64 6.36 2.00; C 9.19 6.25 3.61; C 8.37 7.41 3.88; C 8.31 7.62 5.23; C 9.07 6.58 5.89; C 9.57 5.73 4.93; Ru 2.60 10.77 2.03; C 2.88 8.54 2.50; C 1.69 9.03 3.09; C 2.03 9.98 4.10; C 3.44 10.14 4.08; C 3.96 9.30 3.04; Ru 8.75 1.51 2.18; C 8.19 3.35 3.31; C 9.61 3.16 3.26; C 9.90 1.97 4.01; C 8.68 1.47 4.53; C 7.63 2.32 4.11; Ru -0.39 6.19 2.24; C 0.57 4.38 3.21; C -0.68 4.60 3.86; C -0.63 5.87 4.51; C 0.67 6.41 4.30; C 1.39 5.52 3.47; Ru -1.60 8.52 2.20; C -1.01 10.31 3.49; C -1.12 9.21 4.38; C -2.45 8.70 4.31; C -3.18 9.52 3.39; C -2.30 10.51 2.90; Ru 7.64 11.96 2.25; C 5.83 11.62 3.36; C 6.42 12.86 3.79; C 7.63 12.55 4.47; C 7.83 11.15 4.42; C 6.72 10.56 3.74; Ru 2.95 1.73 1.97; C 3.87 3.60 2.99; C 4.95 2.88 2.41; C 4.94 1.58 2.99; C 3.93 1.53 4.00; C 3.26 2.78 3.98; Ru 5.43 6.30 1.81; C 5.33 6.55 4.04; C 6.04 5.43 4.65; C 5.21 4.80 5.55; C 3.97 5.53 5.61; C 4.04 6.59 4.73"}}], "denser_layers": "With 9 copies PET-MAD's relaxations left no such layer: two copies came within bonding distance (20 starts); a copy broke up (8 starts); a copy rose out of contact with the slab (4 starts). DFT didn't try that count. Beyond 7 in the cell further copies bind over 3.5 eV more weakly than a lone one in rev-vdW-DF2, so those rows are forced packings. A real layer may saturate well before that.", "whether_the_methods_agree_on_further_copies": {"margin_eV": 0.05, "on_each_member's_sign": {"agree": 8, "disagree": 0}, "on_each_pair's_order": {"agree": 23, "disagree": 3, "too_close_to_tell": 2}}, "run_times": ["a search for a fragment's layers with the learned potential PET-MAD (210 atoms): 6,298 s on 16 vCPUs (AMD EPYC).", "anneals by molecular dynamics, and relaxations with a learned potential, and not DFT, 8 runs (111 to 188 atoms): 90 to 143 s each on one shared H100.", "relaxations with a learned potential, and not DFT, 8 runs (111 to 188 atoms): 2 to 4 s each on one shared H100.", "rev-vdW-DF2 relaxation of a slab in our DFT code, 32 runs (100 to 188 atoms): 82 to 1,675 s each on 16 vCPUs (AMD EPYC).", "rev-vdW-DF2 single point on a slab in our DFT code, with a search for lower electronic states, 6 runs (100 to 144 atoms): 43 to 1,301 s each on 16 vCPUs (AMD EPYC).", "r²SCAN+rVV10 single point on a slab in our DFT code, with a search for lower electronic states, 9 runs (100 to 188 atoms): 330 to 497 s each on 16 vCPUs (AMD EPYC).", "optB88-vdW single point on a slab in our DFT code, with a search for lower electronic states, 9 runs (100 to 188 atoms): 94 to 160 s each on 16 vCPUs (AMD EPYC).", "RPBE single point on a slab in our DFT code, with a search for lower electronic states, 9 runs (100 to 188 atoms): 73 to 141 s each on 16 vCPUs (AMD EPYC).", "a run of our DFT code that needed more memory, 4 runs (155 to 188 atoms): 229 to 365 s each on 16 vCPUs (AMD EPYC).", "rev-vdW-DF2 single point on a slab in our DFT code, with a search for lower electronic states, 4 runs (155 to 188 atoms): 420 to 621 s each on 32 vCPUs (AMD EPYC, Intel Xeon)."]}